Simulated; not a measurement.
{"formula": "NaYPuBr6", "space_group": "P-31c", "property": "effective masses", "method": {"name": "r²SCAN+rVV10 without spin–orbit coupling or phonons, as the bare bands' conductivity masses, averaged over each edge's carriers at 300 K", "program": "The DFT code and BoltzTraP2 26.3.1"}, "notes": ["A carrier's mass is the harmonic mean over directions.", "The distance to the next band is the least at one k-point, among the states within 0.1 eV of the edge.", "A density-of-states mass is that of one band with both spins which would hold as many carriers.", "Spin–orbit coupling splits a degenerate valence top, and can make the holes' density-of-states mass lighter.", "The moments are held in their order, which a real crystal may have lost at 300 K. Another order, even of nearly the same energy, can halve or double a heavy mass.", "Values are capped at 50 mₑ. A heavier mass is only rough, and the interpolation's noise can make it far too light.", "In reality an actinide's 5f bands are much changed by spin–orbit coupling and by correlation, which are left out, so the figures for any edge that is made of them are only a rough guide.", "The remaining notes are on the crystal's structure and ground state.", "A partly filled 5f shell has several states in r²SCAN, and a calculation can end in one that is up to 0.1 eV per atom above the lowest, with another gap and another ranking of the magnetic orders.", "r²SCAN puts the filled 5f levels of plutonium too high and the empty ones too low, so the real gap may be much wider than r²SCAN's, as it was by 1.5 to 2 eV in our tests of three dioxides.", "The ground state's two gaps alone don't show whether spin–orbit coupling has inverted the bands.", "With spin–orbit coupling a gap in r²SCAN+rVV10 is usually too narrow, unless the bands are inverted, so it needn't be nearer the real one than the gap without.", "r²SCAN+rVV10 can choose the wrong magnetic order, or give one to a crystal that really has none."], "caution": "Some of these results are doubtful; see the notes after them.", "values": {"electron_mass_mₑ": 1.2, "electron_masses_by_direction_mₑ": {"in the ab plane": 0.86, "along c": 4.3}, "electron_density_of_states_mass_mₑ": 2.0, "effective_density_of_conduction_states_at_300_K_per_cm3": 6.8e+19, "conduction_bottom_at": "M", "distance_to_the_next_conduction_band_of_its_spin_eV": 0.0, "distance_to_the_conduction_bottom_of_the_other_spin_eV": 0.23, "hole_mass_mₑ": "over 50", "hole_masses_by_direction_mₑ": {"in the ab plane": 48, "along c": "over 50"}, "hole_density_of_states_mass_mₑ": 24, "effective_density_of_valence_states_at_300_K_per_cm3": 3e+21, "valence_top_at": "Γ", "distance_to_the_next_valence_band_of_its_spin_eV": 0.0, "distance_to_the_valence_top_of_the_other_spin_eV": "over 3"}, "structure": {"cell": {"a": 7.294, "c": 12.767}, "sites": [["Na", "2b", 0, 0, 0], ["Y", "2c", "1/3", "2/3", 0.25], ["Pu", "2d", "2/3", "1/3", 0.25], ["Br", "12i", 0.0188, 0.3522, 0.1238]], "relaxed_in": "r²SCAN+rVV10", "starting_structure": "a calculated one from the Alexandria database"}, "ground_state": {"method": "r²SCAN+rVV10", "program": "dft", "energy_above_hull_meV_per_atom": 22, "magnetic_order": "ferromagnetic", "kind_of_order_is_decided_in_this_method": false}, "notes_on_the_results": {"notes": ["Spin–orbit coupling, which is left out, takes much of r²SCAN+rVV10's gap, so the real masses may be far from these, and even several times lighter.", "The valence band comes within 0.02 eV of its top at M too.", "Holes, whose edge lies at Γ: 47.6 mₑ in the ab plane and 400 along c, with a harmonic mean of 67. Their band comes within 0.02 eV of that edge at M, where the gap counts as direct. Their density-of-states mass, that of one band with both spins which would hold as many carriers as all their valleys do, is 24.2 mₑ. Four bands of one spin meet at the edge, to within 5 meV. The other spin's edge lies about 4.00 eV lower.", "The gap of these bands, 0.43 eV, is well under HSE06's, 1.44, so their edges may be other states than the real ones, or have other shapes.", "The remaining notes are on the crystal's structure and ground state.", "The ground state's moments on plutonium are the spins alone, without the orbital moments that spin–orbit coupling brings. The real moments on plutonium, and their order, may be quite different, or they may vanish.", "The magnetic order is undecided, since the lowest states are too close to rank with confidence."], "on_the_method": {"known_error": "We have no test on magnets or on bands as narrow as its holes', whose masses depend strongly on the functional, and whose real carriers often hop as small polarons."}}, "run_times": {"this_property": ["r²SCAN+rVV10 single point with band energies, 6 runs (18 atoms, 100 k-points, spin-polarised): from 22 s (bands at 1 k-point) to 6.9 min (bands at 320 k-points) on 16 vCPUs, summing to 14 min.", "BoltzTraP2, band interpolation and Boltzmann transport (18 atoms, 18 bands, 293 irreducible k-points): 6 s on 4 vCPUs (AMD EPYC).", "Together these used 3.8 vCPU-hours."]}}